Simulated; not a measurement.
{"formula": "K2Tc3S6", "space_group": "C2/c", "property": "spin–orbit splittings at the band edges", "method": {"name": "r²SCAN with spin–orbit coupling", "program": "dft", "known_error": "In our tests on 11 semiconductors with no atom heavier than tellurium, r²SCAN's split-off energies were typically 5% under the measured ones (in Carrier and Wei, arXiv:cond-mat/0403409), while its gaps are usually too narrow, and its spin splittings have had only one test against measurement (Sakano et al., arXiv:1205.3005)."}, "notes": ["The bands, and so the gap, were made self-consistent with spin–orbit coupling, with no atom moved.", "The crystal has an inversion, which with time reversal keeps every level twofold, so no band's spins are split.", "Coordinates of k are in the reciprocal axes of the conventional cell.", "The remaining notes are on the crystal's structure and ground state.", "The gap in r²SCAN is typically 20 to 30% too narrow, by our tests."], "values": {"r²SCAN_gap_without_the_coupling_eV": 1.27, "r²SCAN_gap_with_the_coupling_eV": 1.26, "valence_top_at": "zone-boundary point k = (1, 0, 0)", "conduction_bottom_at": "zone-boundary point k = (1, 0, 0)", "valence_spin_splitting_meV": 0, "valence_spin_splitting_coefficient_α_eV_Å": 0, "conduction_spin_splitting_meV": 0, "conduction_spin_splitting_coefficient_α_eV_Å": 0}, "structure": {"cell": {"a": 16.531, "b": 9.76, "c": 11.903, "beta": 91.49}, "sites": [["K", "4e", 0, 0.1055, 0.25], ["K", "4e", 0, 0.7137, 0.25], ["K", "8f", 0.1165, 0.2585, 0.0202], ["Tc", "8f", 0.1571, 0.3467, 0.4747], ["Tc", "8f", 0.2079, 0.1067, 0.4164], ["Tc", "8f", 0.2076, 0.1765, 0.6285], ["S", "8f", 0.0296, 0.471, 0.4261], ["S", "8f", 0.0842, 0.1392, 0.5187], ["S", "8f", 0.1481, 0.0849, 0.8033], ["S", "8f", 0.1645, 0.2772, 0.2829], ["S", "8f", 0.1644, 0.4057, 0.6684], ["S", "8f", 0.2428, 0.4618, 0.9334]], "relaxed_in": "r²SCAN", "starting_structure": "a calculated one from the Materials Project"}, "ground_state": {"method": "r²SCAN", "program": "dft", "energy_above_hull_meV_per_atom": 0, "magnetic_order": "none"}, "notes_on_the_results": {"notes": ["Without the coupling, neither edge is a threefold level that lies clear of the other bands, so no split-off energy is given."]}, "run_times": {"this_property": ["r²SCAN+SOC single point with band energies (44 atoms, 16 k-points, with a search for the band edges over many further k-points): 64 s on 16 vCPUs (AMD EPYC)."]}}